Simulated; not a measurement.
{"formula": "Cu3FeS8", "space_group": "R-3", "property": "magnetic ground state among collinear orders", "method": {"name": "r²SCAN", "program": "dft", "known_error": "On metals of V to Ni other than oxides and halides in our tests, it told rightly whether a magnet has a net moment or is an antiferromagnet in 82 of 96, made strong magnets' net moments 14% too large on average, and gave moments to 13 of 22 that have no magnetic order. Its competing phases and elements may have used any of our builds. Put on one zero, their energies agreed within 0.13 meV per atom in nine of ten, but about one magnetic run in fifty ended in another state."}, "structure": {"cell": {"a": 8.005, "c": 9.92}, "sites": [["Cu", "9d", 0.5, 0, 0.5], ["Fe", "3b", 0, 0, 0.5], ["S", "6c", 0, 0, 0.1014], ["S", "18f", 0.0289, 0.2538, 0.3732]], "relaxed_in": "r²SCAN", "starting_structure": "a calculated one from the Materials Project"}, "values": {"magnetic_order": "none", "kind_of_order_is_decided_in_this_method": true, "net_moment_μB_per_formula_unit": 0.0}, "ground_state": {"method": "r²SCAN", "program": "dft", "energy_above_hull_meV_per_atom": 21}, "notes_on_the_results": {"notes": ["No lower state came from starting with parallel or opposed spins. The first, coarse run had moments, which died in the relaxation."]}}